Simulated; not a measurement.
{"formula": "C6H4CdN6O8Pb2", "space_group": "C2/c", "property": "electric field gradients and quadrupole couplings", "method": {"name": "r²SCAN+rVV10", "program": "dft", "known_error": "In our tests on 74 crystals, 83 quadrupole couplings of various elements lay typically 10% from the measured ones, and within 25% four times in five, though small ones can be far off."}, "notes": ["The gradients are for atoms at rest. Vzz is the tensor's principal value of largest size. A coupling is the size of eQVzz/h, for the isotope's tabulated quadrupole moment Q (Stone, IAEA, INDC(NDS)-0833, 2021). A site's number counts its element's sites in the structure's order.", "Spin–orbit coupling is left out, which can move the gradients at and beside Pb. In our tests it moved some heavy elements' by next to nothing, and Bi's in Bi₂Se₃ by over half.", "We haven't compared a gradient at Pb with measurement, so the known error doesn't cover it.", "Our tests had no ²H, and no ¹⁴N in a molecule. Where water or a CH₃, NH₃ or NH₄ group turns, a measured coupling is an average, and can be far smaller.", "The remaining notes are on the crystal's structure and ground state.", "The gap in r²SCAN+rVV10 is typically 20 to 30% too narrow, by our tests.", "With spin–orbit coupling a gap in r²SCAN+rVV10 is usually too narrow, so it needn't be nearer the real one than the gap without."], "caution": "The crystal's structure or ground state is in some doubt; see the notes after the results.", "values": {"sites": {"Pb": {"Vzz_1e21_V_per_m2": -30.5, "asymmetry": 0.38}, "Cd": {"Vzz_1e21_V_per_m2": -11.2, "asymmetry": 0.66}, "C1": {"Vzz_1e21_V_per_m2": 2.84, "asymmetry": 0.53}, "C2": {"Vzz_1e21_V_per_m2": 2.76, "asymmetry": 0.58}, "C3": {"Vzz_1e21_V_per_m2": 3.0, "asymmetry": 0.23}, "O1": {"Vzz_1e21_V_per_m2": 8.04, "asymmetry": 0.31, "isotope": "17O", "quadrupole_coupling_size_MHz": 4.97, "highest_NQR_line_MHz": 1.46}, "O2": {"Vzz_1e21_V_per_m2": -13.4, "asymmetry": 0.64, "isotope": "17O", "quadrupole_coupling_size_MHz": 8.27, "highest_NQR_line_MHz": 2.32}, "O3": {"Vzz_1e21_V_per_m2": -13.0, "asymmetry": 0.73, "isotope": "17O", "quadrupole_coupling_size_MHz": 8.06, "highest_NQR_line_MHz": 2.23}, "O4": {"Vzz_1e21_V_per_m2": -12.3, "asymmetry": 0.78, "isotope": "17O", "quadrupole_coupling_size_MHz": 7.62, "highest_NQR_line_MHz": 2.09}, "N1": {"Vzz_1e21_V_per_m2": 5.2, "asymmetry": 0.34, "Vzz_axis": "at 31° to its shortest bond (to C)", "isotope": "14N", "quadrupole_coupling_size_MHz": 2.57, "highest_NQR_line_MHz": 2.14}, "N2": {"Vzz_1e21_V_per_m2": 5.52, "asymmetry": 0.55, "Vzz_axis": "at 31° to its shortest bond (to C)", "isotope": "14N", "quadrupole_coupling_size_MHz": 2.73, "highest_NQR_line_MHz": 2.42}, "N3": {"Vzz_1e21_V_per_m2": -6.21, "asymmetry": 0.38, "Vzz_axis": "at 88° to the line to its nearest atom, an H", "isotope": "14N", "quadrupole_coupling_size_MHz": 3.07, "highest_NQR_line_MHz": 2.59}, "H1": {"Vzz_1e21_V_per_m2": 3.45, "asymmetry": 0.02, "isotope": "2H", "quadrupole_coupling_size_MHz": 0.238, "highest_NQR_line_MHz": 0.18}, "H2": {"Vzz_1e21_V_per_m2": 2.73, "asymmetry": 0.18, "isotope": "2H", "quadrupole_coupling_size_MHz": 0.189, "highest_NQR_line_MHz": 0.15}}}, "structure": {"cell": {"a": 15.945, "b": 6.865, "c": 11.97, "beta": 118.97}, "sites": [["Pb", "8f", 0.056, 0.2108, 0.1096], ["Cd", "4e", 0, 0.7608, 0.25], ["C", "8f", 0.1517, 0.4829, 0.9538], ["C", "8f", 0.1781, 0.0166, 0.459], ["C", "8f", 0.228, 0.3699, 0.8421], ["O", "8f", 0.0413, 0.1363, 0.6056], ["O", "8f", 0.08, 0.4993, 0.9696], ["O", "8f", 0.1002, 0.0723, 0.367], ["O", "8f", 0.2247, 0.285, 0.7469], ["N", "8f", 0.1456, 0.3987, 0.8486], ["N", "8f", 0.1845, 0.0751, 0.0616], ["N", "8f", 0.2389, 0.4524, 0.5466], ["H", "8f", 0.1052, 0.1943, 0.6386], ["H", "8f", 0.242, 0.3925, 0.6274]], "relaxed_in": "r²SCAN+rVV10", "starting_structure": "a measured one from the Crystallography Open Database"}, "ground_state": {"method": "r²SCAN+rVV10", "program": "dft", "energy_above_hull_meV_per_atom": 0, "magnetic_order": "none"}, "notes_on_the_results": {"notes": ["By Löwdin's projections, N1's p orbital along the axis of Vzz holds 1.14 electrons, and the two across it 1.49 each on average; N2's p orbital along the axis of Vzz holds 1.13 electrons, and the two across it 1.46 each on average; N3's p orbital along the axis of Vzz holds 1.57 electrons, and the two across it 1.26 each on average. These counts move charge from anions to cations, so they compare only between sites with like neighbours, and to about 0.03 electron. In our tests such counts followed large changes of a gradient, but not always those of about 10%.", "The remaining notes are on the crystal's structure and ground state.", "The ground state's band edges weren't searched for again with spin–orbit coupling, so its gap with that may be too wide."]}, "run_times": {"this_property": ["r²SCAN+rVV10 single point with electric field gradients (54 atoms, 72 k-points): 24 s on 16 vCPUs (AMD EPYC).", "r²SCAN+rVV10 single point (54 atoms, 72 k-points): 37 s on 16 vCPUs (AMD EPYC).", "Together these used 16 vCPU-minutes."]}}